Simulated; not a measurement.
{"material": "amorphous Si₄₉Se₅₁", "nominal_atomic_percent": {"Se": 51.0, "Si": 49.0}, "how_its_cells_were_made": "A learned potential (a NEP) cooled 6 melts of about 100 atoms (starting temperature 1200 K) at 0.7 K/ps, under 0.3 GPa, and another, PET-MAD, annealed them. VASP, in r²SCAN+rVV10 without spin, then relaxed each glass's atoms and volume at 0 K. The melts were cooled under a load, which was chosen to bring six trial glasses near their measured densities. So fast a quench leaves more disorder than a real glass has, and the composition may really crystallise or unmix.", "cell": "Number 6 of 6. One cell's values scatter about the glass's.", "atoms_in_the_cell": {"Se": 51, "Si": 49}, "structure": {"method": "A learned potential's quench, last relaxed in r²SCAN+rVV10 by our DFT code.", "cubic_cell_side_angstrom": 14.192, "positions_angstrom": {"Se": [[11.22, 10.11, 6.75], [1.83, 2.17, 5.56], [9.0, 1.9, 12.74], [5.33, 10.61, 0.5], [8.14, 11.83, 8.88], [11.98, 6.01, 6.62], [3.0, 13.64, 1.26], [2.51, 13.15, 7.45], [9.65, 10.54, 1.41], [13.06, 0.96, 4.35], [10.03, 12.78, 4.38], [13.46, 2.52, 8.27], [10.38, 7.76, 3.61], [10.51, 9.16, 12.15], [8.39, 5.39, 12.11], [6.08, 7.59, 3.06], [5.75, 11.87, 3.37], [12.37, 5.49, 0.42], [5.28, 9.33, 8.27], [0.49, 10.06, 6.55], [14.05, 10.03, 1.77], [5.41, 4.0, 11.16], [7.88, 7.71, 0.41], [1.82, 6.84, 0.41], [2.87, 9.24, 3.78], [13.09, 11.17, 9.94], [12.92, 13.42, 7.28], [0.78, 14.16, 10.53], [7.27, 0.01, 5.75], [4.93, 1.73, 7.82], [10.88, 14.09, 10.26], [7.8, 14.15, 1.59], [10.4, 2.61, 5.91], [12.87, 2.45, 12.18], [3.11, 6.3, 4.98], [8.29, 12.27, 12.75], [14.01, 5.66, 3.78], [13.46, 0.65, 0.76], [2.33, 10.64, 12.83], [3.82, 5.34, 7.84], [0.09, 5.32, 10.53], [3.34, 7.18, 10.72], [8.76, 8.13, 9.09], [2.24, 2.97, 12.84], [5.53, 2.7, 0.32], [5.26, 11.31, 10.97], [4.95, 1.47, 3.37], [12.07, 12.13, 13.22], [8.42, 5.62, 6.93], [10.55, 3.73, 9.91], [7.81, 9.67, 5.82]], "Si": [[5.12, 5.85, 1.95], [3.43, 4.82, 3.27], [13.02, 11.17, 7.67], [8.44, 8.96, 11.17], [6.67, 4.92, 5.62], [4.91, 3.68, 6.61], [9.24, 2.38, 3.92], [11.5, 13.6, 0.67], [3.79, 2.94, 4.67], [4.25, 4.06, 13.15], [5.36, 6.88, 5.12], [2.69, 1.25, 7.5], [7.73, 4.18, 3.61], [4.51, 9.96, 12.68], [5.6, 9.06, 6.04], [6.77, 4.32, 1.43], [13.62, 4.22, 1.86], [10.48, 2.57, 1.95], [7.53, 11.1, 10.97], [1.21, 1.88, 9.29], [12.81, 3.61, 10.19], [4.34, 10.67, 4.8], [10.1, 11.01, 13.41], [12.86, 9.69, 5.18], [5.34, 13.77, 4.65], [12.33, 7.36, 4.75], [8.53, 0.18, 3.8], [2.06, 12.95, 3.34], [8.45, 5.46, 0.2], [12.71, 2.1, 2.36], [1.89, 10.78, 2.47], [9.68, 0.92, 0.54], [12.96, 11.29, 3.39], [4.85, 7.62, 12.41], [14.0, 13.35, 3.31], [1.79, 3.76, 10.7], [10.4, 4.81, 1.36], [3.7, 4.98, 10.08], [10.22, 4.87, 5.71], [4.02, 6.24, 14.13], [7.52, 9.78, 8.06], [9.74, 5.53, 3.5], [3.39, 12.77, 5.37], [13.01, 13.44, 9.55], [7.25, 7.38, 12.41], [1.46, 5.28, 2.04], [3.17, 11.41, 0.66], [10.85, 1.9, 11.33], [11.01, 12.09, 2.44]]}}, "density": {"method": "The volume that VASP's r²SCAN+rVV10 gave after the learned potential's quench.", "known_error": "It was about 4% under the measured density in 32 chalcogenide glasses and films.", "g_per_cm3": 3.14}, "thermal_conductivity": {"method": "Calculated by the harmonic theory of Allen and Feldman, in r²SCAN+rVV10 without spin, by our plane-wave PAW DFT code. That relaxed the cell's atoms again at its volume, to 0.003 eV/Å, and found its force constants by perturbation theory, at 300 eV and Γ. They were interpolated to 4×4×4 wavevectors. The long-ranged forces of the Born charges are left out in this cell, and the levels there are smeared by 0.05 eV. A mode's diffusivity sums its couplings to the others by the heat flux, and we gave that sum's delta function a Gaussian's standard deviation of 0.61 meV, which is four spacings of the lower half of the modes. The modes have Bose–Einstein statistics, and the structure is frozen at every temperature. Anharmonicity, the long free paths of sound waves, any electrons' heat and a film's interfaces are left out.", "known_error": "It usually reads low, and it failed its check on changes. For about 35 chalcogenide glasses and films at room temperature, it gave a median of about 0.75 of the measured value, and 0.6 to 1.15 for eight in ten. Most bulk selenides read about 0.7, as did Ge₂Sb₂Te₅, the best-measured film, while one laboratory's films and two Te-rich glasses mostly read high. It followed the changes among bulk Ge–Ga–Se glasses, but among like tellurides it did worse than assuming none. Other temperatures are unchecked, and many such glasses soften or crystallise below 600 K.", "at_300_k_w_per_m_k": 0.198, "along_x_y_and_z_at_300_k_w_per_m_k": [0.196, 0.202, 0.197], "by_temperature_w_per_m_k": {"100 K": 0.153, "150 K": 0.173, "200 K": 0.186, "250 K": 0.193, "300 K": 0.198, "400 K": 0.203, "500 K": 0.206, "600 K": 0.208}, "notes_on_the_results": {"cautions": ["Its response to a field was very uneven, or off by over 10% by the program's estimate, so it was run again without the field."]}}, "run_times": ["r²SCAN+rVV10 relaxation, perturbation theory with a field and Allen–Feldman sums in our DFT code (100 atoms): 679 s on 16 vCPUs (AMD EPYC).", "r²SCAN+rVV10 relaxation, perturbation theory and Allen–Feldman sums in our DFT code (100 atoms): 563 s on 16 vCPUs (AMD EPYC)."]}